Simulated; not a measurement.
{"formula": "PdAg2Au4", "space_group": "Cmmm", "property": "band gap", "method": {"name": "HSE06, without phonons or spin–orbit coupling", "program": "dft", "known_error": "In our tests HSE06 closed several narrow gaps, of up to 0.3 eV, and an optical one of 0.75 eV. A zero can also be false where the real crystal has a lower symmetry."}, "structure": {"cell": {"a": 2.884, "b": 29.534, "c": 2.85}, "sites": [["Pd", "2a", 0, 0, 0], ["Ag", "4j", 0, 0.2906, 0.5], ["Au", "4i", 0, 0.1387, 0], ["Au", "4j", 0, 0.4334, 0.5]], "relaxed_in": "r²SCAN", "starting_structure": "a calculated one from the Alexandria database"}, "values": {"band_gap_eV": 0.0, "band_gap_with_spin_orbit_eV": null}, "ground_state": {"method": "r²SCAN", "program": "dft", "energy_above_hull_meV_per_atom": 68, "band_gap_eV": 0.0, "band_gap_with_spin_orbit_eV": 0.0, "magnetic_order": "none"}, "notes_on_the_results": {"notes": ["HSE06 with spin–orbit coupling wasn't run, since so plain a metal would have no gap with it either."]}, "run_times": {"this_property": ["HSE06 single point with band energies (7 atoms, 150 k-points, bands at 13 k-points): 19 s on 16 vCPUs (AMD EPYC)."]}}